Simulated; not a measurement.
{"formula": "C8H18N8O4S2", "space_group": "P2_1/c", "property": "Bader charges", "method": {"name": "r²SCAN+rVV10, with Bader's analysis of the density", "program": "our DFT code", "known_error": "In our tests on over 100 crystals, our DFT code's and VASP's mean charges of an element differed by 0.01 e in the median, and by about 0.3 e at most, in perchlorates, where our DFT code's match a calculation with all the electrons."}, "notes": ["Sites are numbered by element in the order of the structure's list, and are given only where an element's atoms differ by 0.05 e or more.", "A Bader charge is not an oxidation state: in a salt it's usually smaller, and in an alloy it also counts how the atoms share the space.", "Our own script averages the atoms' charges, and gives any maximum of the density on a bond between two like atoms of a non-metal or metalloid to those atoms.", "The remaining notes are on the crystal's structure and ground state.", "In a crystal of molecules, the gap in r²SCAN+rVV10 was typically 35 to 45% narrower than by G₀W₀ in our tests."], "values": {"mean_charges_e": {"C": 1.09, "H": 0.4, "O": -1.29, "N": -1.34, "S": -0.04}, "charges_of_unlike_sites_e": {"C1": 0.0, "C2": 1.71, "C3": 1.83, "C4": 0.81, "H1": 0.05, "H2": 0.51, "H3": 0.04, "H4": 0.54, "H5": 0.53, "H6": 0.53, "H7": 0.48, "H8": 0.48, "H9": 0.48, "N1": -1.37, "N2": -1.36, "N3": -1.34, "N4": -1.3}, "mean_basin_volumes_Å3": {"C": 6.1, "H": 3.4, "O": 16.3, "N": 16.2, "S": 31.8}}, "structure": {"cell": {"a": 13.257, "b": 5.18, "c": 11.373, "beta": 108.39}, "sites": [["C", "4e", 0.053, 0.0487, 0.4971], ["C", "4e", 0.095, 0.2162, 0.0763], ["C", "4e", 0.232, 0.6306, 0.3028], ["C", "4e", 0.3561, 0.2133, 0.9175], ["H", "4e", 0.048, 0.098, 0.4018], ["H", "4e", 0.0885, 0.6556, 0.3367], ["H", "4e", 0.1137, 0.6022, 0.0255], ["H", "4e", 0.1068, 0.6222, 0.7297], ["H", "4e", 0.2203, 0.0898, 0.9461], ["H", "4e", 0.2598, 0.6243, 0.6788], ["H", "4e", 0.3098, 0.1501, 0.5602], ["H", "4e", 0.3649, 0.6544, 0.2544], ["H", "4e", 0.4269, 0.0144, 0.5472], ["O", "4e", 0.0423, 0.119, 0.1394], ["O", "4e", 0.1845, 0.1279, 0.0756], ["N", "4e", 0.1371, 0.726, 0.2903], ["N", "4e", 0.2662, 0.0623, 0.8879], ["N", "4e", 0.2894, 0.7208, 0.2357], ["N", "4e", 0.3616, 0.1277, 0.5112], ["S", "4e", 0.4477, 0.2081, 0.8435]], "relaxed_in": "r²SCAN+rVV10", "starting_structure": "a measured one from the Crystallography Open Database"}, "ground_state": {"method": "r²SCAN+rVV10", "program": "our DFT code", "energy_above_hull_meV_per_atom": 70, "magnetic_order": "none"}, "run_times": {"this_property": ["Our DFT code, r²SCAN+rVV10 single point with Bader charges (80 atoms, 60 k-points): 1.8 min on 16 vCPUs (Intel Xeon)."]}}